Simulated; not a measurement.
{"formula": "AgPt3O6", "space_group": "Cmmm", "property": "magnetic moments under pressure", "method": {"name": "r²SCAN, from cells of slightly less and more volume with the shape and atoms relaxed, at 0 K", "program": "dft", "known_error": "In our tests of r²SCAN on three strongly magnetic metals, the net moment's fall with pressure was within 12% of the measured one in two of them, but three times too small in YFe₂, and in 29 crystals whose d ln m/d ln V was 1 or more, another meta-GGA found no magnetic order in half, and typically differed by a factor of two in the rest."}, "notes": ["The values leave out spin–orbit coupling.", "The remaining notes are on the crystal's structure and ground state.", "Without a U, r²SCAN can turn an insulating oxide or halide with moments into a metal.", "r²SCAN can give a metal moments that are too large, or that the real one lacks, and can choose the wrong order."], "caution": "The crystal's structure or ground state is in some doubt; see the notes after the results.", "structure": {"cell": {"a": 7.252, "b": 10.349, "c": 3.114}, "sites": [["Ag", "2a", 0, 0, 0], ["Pt", "2b", 0.5, 0, 0], ["Pt", "4f", 0.25, 0.25, 0.5], ["O", "4j", 0, 0.1648, 0.5], ["O", "8p", 0.2018, 0.3698, 0]], "relaxed_in": "r²SCAN", "starting_structure": "a calculated one from the Alexandria database"}, "values": {"log_moment_slope_with_log_volume": -0.1, "hydrostatic_bulk_modulus_GPa": 213}, "ground_state": {"method": "r²SCAN", "program": "dft", "energy_above_hull_meV_per_atom": 0, "magnetic_order": "ferromagnetic", "kind_of_order_is_decided_in_this_method": false}, "notes_on_the_results": {"notes": ["With 2% less and more volume (steps of 0.02 in ln V), and the shape and atoms relaxed, in the same magnetic order, the pressure changes by +4.45 and −4.06 GPa, which is a bulk modulus of 213 GPa. Each 1% of volume changes a by 0.29%, b by 0.25% and c by 0.46%.", "The integral of the spin density's size, which is 0.08 μB per atom, changes by +0.14% when squeezed and by −0.27% when stretched, so d ln m/d ln V is −0.10. The net moment changes by +0.003 and −0.004 μB per formula unit.", "The remaining notes are on the crystal's structure and ground state.", "The magnetic order is undecided, since the lowest states are too close to rank with confidence."]}, "run_times": {"this_property": ["r²SCAN relaxation in a fixed cell, 6 runs (10 atoms, 768 k-points, spin-polarised): from 18 s (2 steps) to 33 s (4 steps) on 16 vCPUs (AMD EPYC), summing to 2.5 min."]}}